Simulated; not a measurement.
{"formula": "La3AgN", "space_group": "Cmcm", "property": "orbital make-up of the electronic states", "method": {"name": "r²SCAN+rVV10, with Löwdin's projections of the states", "program": "our DFT code", "known_error": "In our tests on 61 crystals, our DFT code and VASP agreed within 0.05 eV on a centre and 1 point on a share nine times in ten, but another choice of orbitals often changes a share by 10 to 60% of itself, and typically moves a centre by 0.1 eV, or by 0.3 for an early metal's d and 0.7 for a metal's p."}, "notes": ["Our DFT code projects the states on free atoms' orbitals, made orthogonal by Löwdin's method, and our own script averages over energy, so counts and shares are approximate.", "A shell's centre is the mean energy of the middle 80% of its filled states, over all its element's atoms, and its marks are the means around their 10% and 90% points. Its count includes its share of the bonds, so a formally empty shell has one too.", "What a shell has below the lowest energy that is counted, as in the 2s bands of N, O and F, is left out, so its count can be short.", "Energies are from the Fermi level, and states are counted down to −12 eV. A shell may have gaps between its marks, so its centre is a mean and needn't be a level. Weight in a distant band can pull a mark far out, and the centre too.", "Densities of states are of both spins, and are converged to about 5%, except beside narrow peaks and in dips. Those at the Fermi level are averaged over about 0.1 eV, so beside a steep edge they take in its tail.", "The rest of the states lies in shells that aren't named, such as most elements' outer s, or in no orbital, as between the atoms. Most metals' empty p shells aren't projected on, so their neighbours' counts and shares take in part of that weight.", "The d shell of La is wide enough to take in part of the neighbours' states, so its weight in the filled states and at the Fermi level can be too high.", "The f shell of La is empty in the free atom, so its count is mixed in from other states, and its weight in the filled states and at the Fermi level depends much on the projection."], "caution": "The crystal's structure or ground state is in some doubt; see the notes after the results.", "values": {"filled_shells": {"La 5d": {"electrons_per_atom": 2.0, "centre_eV": -1.61, "lower_mark_eV": -3.9, "upper_mark_eV": -0.2}, "La 4f": {"electrons_per_atom": 0.1, "centre_eV": -1.84, "lower_mark_eV": -4.0, "upper_mark_eV": -0.2}, "Ag 4d": {"electrons_per_atom": 9.7, "centre_eV": -5.05, "lower_mark_eV": -5.2, "upper_mark_eV": -4.9}, "N 2p": {"electrons_per_atom": 3.9, "centre_eV": -3.09, "lower_mark_eV": -3.7, "upper_mark_eV": -2.1}}, "states_at_the_fermi_level_per_eV_per_atom": 0.88, "mean_states_per_eV_per_atom_in_ranges_from_the_fermi_level": {"−1.5 to 0 eV": 0.66, "−0.3 to 0 eV": 0.8, "0 to 0.3 eV": 0.88, "0 to 1.5 eV": 0.92}, "shares_at_the_fermi_level_percent": {"La 5d": 72, "La 4f": 6, "N 2p": 3, "Ag 4d": 1, "the rest": 17}, "states_at_the_fermi_level_per_eV_per_atom_of_its_element": {"La 5d": 1.06, "La 4f": 0.092, "Ag 4d": 0.057, "N 2p": 0.11}}, "structure": {"cell": {"a": 3.727, "b": 13.644, "c": 10.145}, "sites": [["La", "4c", 0, 0.0562, 0.25], ["La", "8f", 0, 0.3799, 0.0563], ["Ag", "4c", 0, 0.7481, 0.25], ["N", "4a", 0, 0, 0]], "relaxed_in": "r²SCAN+rVV10", "starting_structure": "a calculated one from the Alexandria database"}, "ground_state": {"method": "r²SCAN+rVV10", "program": "our DFT code", "energy_above_hull_meV_per_atom": 34, "magnetic_order": "none"}, "notes_on_the_results": {"notes": ["Within 1.5 eV of the Fermi level the density of states, per eV and atom and averaged over about 0.1 eV, is highest (1.26) at the upper end of that range. Within 1.5 eV of the Fermi level it is lowest (0.088) at the lower end of that range.", "The remaining notes are on the crystal's structure and ground state.", "The crystal lies 34 meV per atom above another structure of this formula, one built by analogy with a form of La₃ZnN, in space group Pnma."]}, "run_times": {"this_property": ["Our DFT code, r²SCAN+rVV10 single point with density of states (10 atoms, 400 k-points, 2,268-point k-mesh for the density of states): 65 s on 16 vCPUs (AMD EPYC)."]}}